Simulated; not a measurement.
{"formula": "Fe6AlGe", "space_group": "P4/mmm", "property": "shifts of the vibrations at Γ with pressure", "method": {"name": "harmonic modes at Γ, from force constants by displacements in r²SCAN, in cells with 2% less and more volume, with the shape and atoms relaxed, in the same magnetic order", "program": "The DFT code, with our own scripts for the modes and their slopes", "known_error": "In our only test on a metal, Sb, the slope was nearly twice the measured one, while in 14 insulators without moments, half of 62 measured slopes, all under 10 cm⁻¹ per GPa, were met within 0.4."}, "notes": ["A Grüneisen parameter is −d ln ν/d ln V, and a slope is that times the frequency over the bulk modulus, both at zero pressure and 0 K.", "In our tests, two codes' Grüneisen parameters differed by up to 0.15 for lines above 170 cm⁻¹, and mostly by up to 0.4 for those from 90 to 150, and none under 90 was compared. For a line near 90 cm⁻¹ that pressure softens fast, they were −5.9 and −4.4.", "In our tests on 20 non-magnetic metals in r²SCAN, 1.5 times the k-points along each axis changed the highest line's Grüneisen parameter by 3% or less in 18, and by 10 and 14% in the other two.", "The k-points can move a metal's low modes far: in our tests a denser mesh raised one by half in one metal, and made a large imaginary one real in another.", "The remaining notes are on the crystal's structure and ground state.", "r²SCAN puts the magnetic metals Cr, Fe and Co too low in energy beside many of their compounds, so one that has been made can seem unstable, most of all where that element is among its competing phases.", "r²SCAN can give a metal moments that are too large, or that the real one lacks, and can choose the wrong order."], "caution": "Some of these results are doubtful; see the notes after them.", "values": {"highest_mode_slope_cm-1_per_GPa": 3.5, "highest_mode_gruneisen_parameter": 1.55, "least_gruneisen_parameter_of_modes_from_50_cm-1": 1.3, "modes": [{"frequency_cm-1": 163, "symmetry": "Eg", "allowed_in": "Raman", "gruneisen_parameter": 1.3, "slope_cm-1_per_GPa": 1.3, "kinetic_energy_and_motion": "Fe 100%"}, {"frequency_cm-1": 167, "symmetry": "Eu", "allowed_in": "infrared", "gruneisen_parameter": 1.6, "slope_cm-1_per_GPa": 1.7, "kinetic_energy_and_motion": "Ge 53%, Fe 41%; stretches Fe–Ge"}, {"frequency_cm-1": 187, "symmetry": "A2u", "allowed_in": "infrared", "gruneisen_parameter": 1.96, "slope_cm-1_per_GPa": 2.3, "kinetic_energy_and_motion": "Fe 98%"}, {"frequency_cm-1": 197, "symmetry": "A2u", "allowed_in": "infrared", "gruneisen_parameter": 1.52, "slope_cm-1_per_GPa": 1.9, "kinetic_energy_and_motion": "Ge 70%, Fe 29%; stretches Fe–Ge"}, {"frequency_cm-1": 210, "symmetry": "B1g", "allowed_in": "Raman", "gruneisen_parameter": 1.94, "slope_cm-1_per_GPa": 2.6, "kinetic_energy_and_motion": "Fe 100%"}, {"frequency_cm-1": 223, "symmetry": "A1g", "allowed_in": "Raman", "gruneisen_parameter": 2.0, "slope_cm-1_per_GPa": 2.8, "kinetic_energy_and_motion": "Fe 100%"}, {"frequency_cm-1": 224, "symmetry": "Eu", "allowed_in": "infrared", "gruneisen_parameter": 1.56, "slope_cm-1_per_GPa": 2.2, "kinetic_energy_and_motion": "Fe 74%; stretches Fe–Ge"}, {"frequency_cm-1": 237, "symmetry": "B2u", "allowed_in": "neither Raman nor infrared", "gruneisen_parameter": 1.65, "slope_cm-1_per_GPa": 2.5, "kinetic_energy_and_motion": "Fe 100%"}, {"frequency_cm-1": 237, "symmetry": "Eu", "allowed_in": "infrared", "gruneisen_parameter": 1.58, "slope_cm-1_per_GPa": 2.4, "kinetic_energy_and_motion": "Fe 99%"}, {"frequency_cm-1": 257, "symmetry": "Eg", "allowed_in": "Raman", "gruneisen_parameter": 1.72, "slope_cm-1_per_GPa": 2.8, "kinetic_energy_and_motion": "Fe 100%"}, {"frequency_cm-1": 267, "symmetry": "A2u", "allowed_in": "infrared", "gruneisen_parameter": 1.49, "slope_cm-1_per_GPa": 2.5, "kinetic_energy_and_motion": "Fe 63%, Al 27%"}, {"frequency_cm-1": 287, "symmetry": "Eu", "allowed_in": "infrared", "gruneisen_parameter": 1.79, "slope_cm-1_per_GPa": 3.2, "kinetic_energy_and_motion": "Fe 76%, Ge 15%; stretches Fe–Ge"}, {"frequency_cm-1": 358, "symmetry": "A2u", "allowed_in": "infrared", "gruneisen_parameter": 1.45, "slope_cm-1_per_GPa": 3.3, "kinetic_energy_and_motion": "Al 66%, Fe 33%"}, {"frequency_cm-1": 359, "symmetry": "Eu", "allowed_in": "infrared", "gruneisen_parameter": 1.55, "slope_cm-1_per_GPa": 3.5, "kinetic_energy_and_motion": "Al 66%, Fe 33%"}], "bulk_modulus_GPa": 158, "percent_change_of_axes_for_1_percent_of_volume": {"a": 0.36, "c": 0.28}}, "structure": {"cell": {"a": 3.646, "c": 7.302}, "sites": [["Fe", "1a", 0, 0, 0], ["Fe", "1b", 0, 0, 0.5], ["Fe", "4i", 0, 0.5, 0.2503], ["Al", "1c", 0.5, 0.5, 0], ["Ge", "1d", 0.5, 0.5, 0.5]], "relaxed_in": "r²SCAN", "starting_structure": "a calculated one, made by putting other elements into a structure from the Materials Project or the Crystallography Open Database and relaxing it with the learned potential PET-OMat"}, "ground_state": {"method": "r²SCAN", "program": "dft", "energy_above_hull_meV_per_atom": 5, "magnetic_order": "ferromagnetic"}, "notes_on_the_results": {"notes": ["If it's really a metal, free electrons largely hide the infrared lines.", "A separate calculation of its harmonic spectrum, by frozen waves, found no imaginary mode at its own wavevectors."]}, "run_times": {"this_property": ["r²SCAN relaxation in a fixed cell, 5 runs (8 atoms, 968 k-points, spin-polarised): from 15 s (2 steps) to 27 s (3 steps) on 16 vCPUs (AMD EPYC), summing to 94 s.", "r²SCAN finite-difference Γ-point phonons with their ground state, 3 runs (8 atoms, 968 k-points, spin-polarised): 4.4 to 6.3 min each on 16 vCPUs, summing to 17 min.", "Together these used 4.9 vCPU-hours."]}}